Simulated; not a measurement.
{"series": "Capture at the levels of C_i in silicon", "what_changes": "the charge", "about": "These values are gathered from the members' own records, and the series may have further members that aren't given here. A pair of members is compared in the methods that have both. The methods disagree on it if two put it in opposite orders, each by more than any stated margin, and it's otherwise too close to tell if one is within that margin. Signs are counted likewise. A percentage is null where the mean size is within the margin. Agreement between methods doesn't show that they're right.", "quantities": [{"quantity": "the level above the valence band, in eV", "methods_and_checks": ["DFT, in supercells of 120 to 224 sites, with the screened hybrid HSE06, r²SCAN with 1/ε∞ of exact exchange (DD-r²SCAN), the middle-range hybrid HISS and plain r²SCAN. Each has its own band edges and its own curves, along the line between the two charges' minima. A small v is a vacancy. HSE06's levels passed their lab check, missing 55 measured ones, mostly in Si, Ge and GaN, by 0.13 eV on average (10% of the gap), while HISS's and r²SCAN's failed it. HSE06's differences within a host missed by 0.14 eV, nearly their own mean size, its only three in oxides were about 0.4 eV too shallow, and no gate oxide or silicon nitride was checked."], "members": [{"member": "(+1/0)", "HSE06": 0.32, "DD-r²SCAN": 0.33, "HISS": 0.51, "r²SCAN": 0.13}, {"member": "(0/-1)", "note": "Its own record has further notes.", "HSE06": 1.02, "DD-r²SCAN": 0.94, "HISS": 1.26, "r²SCAN": 0.71}], "agreement": {"margin": 0.03, "all methods": {"on_each_member's_sign": {"agree": 2, "disagree": 0}, "on_each_pair's_order": {"agree": 1, "disagree": 0}}, "DD-r²SCAN against HSE06": {"on_each_member's_sign": {"agree": 2, "disagree": 0}, "on_each_pair's_order": {"agree": 1, "disagree": 0}, "mean_difference": -0.035, "mean_absolute_difference_as_percent_of_the_mean_size": 6.7, "mean_absolute_difference_in_changes_between_members_as_percent_of_their_mean_size": 12.9}, "HISS against HSE06": {"on_each_member's_sign": {"agree": 2, "disagree": 0}, "on_each_pair's_order": {"agree": 1, "disagree": 0}, "mean_difference": 0.215, "mean_absolute_difference_as_percent_of_the_mean_size": 32.1, "mean_absolute_difference_in_changes_between_members_as_percent_of_their_mean_size": 7.1}, "r²SCAN against HSE06": {"on_each_member's_sign": {"agree": 2, "disagree": 0}, "on_each_pair's_order": {"agree": 1, "disagree": 0}, "mean_difference": -0.25, "mean_absolute_difference_as_percent_of_the_mean_size": 37.3, "mean_absolute_difference_in_changes_between_members_as_percent_of_their_mean_size": 17.1}}}, {"quantity": "the mean of the two charges' relaxation energies, in eV", "methods_and_checks": ["DFT, in supercells of 120 to 224 sites, with the screened hybrid HSE06, r²SCAN with 1/ε∞ of exact exchange (DD-r²SCAN), the middle-range hybrid HISS and plain r²SCAN. Each has its own band edges and its own curves, along the line between the two charges' minima. A small v is a vacancy. These missed their lab check: 20 in HSE06, mostly in GaN, were too large by 0.17 eV on average (53% of their mean), as an offset and not a factor, though changes within a host were good to 28%."], "members": [{"member": "(+1/0)", "HSE06": 0.11, "DD-r²SCAN": 0.1, "HISS": 0.14, "r²SCAN": 0.08}, {"member": "(0/-1)", "note": "Its own record has further notes.", "HSE06": 0.12, "DD-r²SCAN": 0.12, "HISS": 0.12, "r²SCAN": 0.1}], "agreement": {"margin": 0.03, "all methods": {"on_each_member's_sign": {"agree": 2, "disagree": 0}, "on_each_pair's_order": {"agree": 0, "disagree": 0, "too_close_to_tell": 1}}, "DD-r²SCAN against HSE06": {"on_each_member's_sign": {"agree": 2, "disagree": 0}, "on_each_pair's_order": {"agree": 0, "disagree": 0, "too_close_to_tell": 1}, "mean_difference": -0.005, "mean_absolute_difference_as_percent_of_the_mean_size": 4.3, "mean_absolute_difference_in_changes_between_members_as_percent_of_their_mean_size": null}, "HISS against HSE06": {"on_each_member's_sign": {"agree": 2, "disagree": 0}, "on_each_pair's_order": {"agree": 0, "disagree": 0, "too_close_to_tell": 1}, "mean_difference": 0.015, "mean_absolute_difference_as_percent_of_the_mean_size": 13.0, "mean_absolute_difference_in_changes_between_members_as_percent_of_their_mean_size": null}, "r²SCAN against HSE06": {"on_each_member's_sign": {"agree": 2, "disagree": 0}, "on_each_pair's_order": {"agree": 0, "disagree": 0, "too_close_to_tell": 1}, "mean_difference": -0.025, "mean_absolute_difference_as_percent_of_the_mean_size": 21.7, "mean_absolute_difference_in_changes_between_members_as_percent_of_their_mean_size": null}}}]}